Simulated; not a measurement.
{"formula": "CsLiPbF6", "space_group": "P312", "property": "relaxed structure and formation energy", "method": {"name": "r²SCAN", "program": "dft", "known_error": "On oxides and halides in our tests, it missed measured formation enthalpies by 0.07 eV per atom and volumes by 1% on average. Its competing phases and elements may have used any of our builds. Put on one zero, their energies agreed within 0.13 meV per atom in nine of ten, but about one magnetic run in fifty ended in another state."}, "notes": ["A learned potential took the relaxation's first steps, and DFT finished it. No distortion of lower symmetry was looked for, except any that an order of spins or orbitals brings, so the crystal may be unstable against one.", "The values with spin–orbit coupling rest on a further run, with no atom moved. All the others leave it out. In our tests on four compounds of Pb, formation energies lay 0.12 eV per atom below measured enthalpies on average without the coupling, and 0.03 below with it.", "The hull is built from a list of measured and predicted phases of these elements, in the same method. Most of those were relaxed by a learned potential and then loosely by DFT, which in a few left the potential's cell as it was.", "Without spin–orbit coupling, which lowers free atoms of Tl, Pb, Bi and Po, the cohesive energy is too high.", "The formation energy is relative to bcc Cs, bcc Li, fcc Pb and F₂ molecules.", "Our list of phases has no other structure of this formula, so none was compared.", "The gap of a halide in r²SCAN is typically 25 to 35% too narrow, by our tests."], "values": {"formation_energy_eV_per_atom": -2.614, "energy_above_hull_meV_per_atom": 32, "cohesive_energy_eV_per_atom": 3.76, "band_gap_eV": 4.35, "gap_is_direct": false, "least_direct_gap_eV": 4.46, "density_g_per_cm3": 4.45, "volume_Å3_per_atom": 19.1, "magnetic_order": "none", "formation_energy_with_spin_orbit_eV_per_atom": -2.583, "band_gap_with_spin_orbit_eV": 4.35, "least_direct_gap_with_spin_orbit_eV": 4.45, "dimensions_of_bonding": 3, "is_polar": false, "nearest_neighbours_Å": {"Li–F": 2.06, "Pb–F": 2.08, "Cs–F": 3.0}, "neighbours": {"Cs": "6 F at 3.00 Å [CsF₆ octahedron, angles 75 to 105°]", "Li": "6 F at 2.06 Å [LiF₆ octahedron, angles 80 to 99°]", "Pb": "6 F at 2.08 Å [PbF₆ octahedron, angles 79 to 99°]", "F": "1 Li at 2.06 Å, 1 Pb at 2.08 Å and 1 Cs at 3.00 Å"}, "shortest_distances_of_other_pairs_Å": {"Li–Pb": 3.17}, "lowest_mixture_of_other_formulas": [{"formula": "Cs2PbF6", "space_group": "P-3m1", "share_of_atoms": 0.5, "formation_energy_eV_per_atom": -2.656, "structure_is_by_analogy": true}, {"formula": "Li2PbF6", "space_group": "P-31m", "share_of_atoms": 0.5, "formation_energy_eV_per_atom": -2.636, "structure_is_by_analogy": true}], "energy_above_that_mixture_meV_per_atom": 32}, "structure": {"cell": {"a": 5.495, "c": 6.574}, "sites": [["Cs", "1a", 0, 0, 0], ["Li", "1d", "1/3", "2/3", 0.5], ["Pb", "1f", "2/3", "1/3", 0.5], ["F", "6l", 0.0032, 0.3864, 0.677]], "relaxed_in": "r²SCAN", "before_relaxation": {"source": "a calculated one from the Alexandria database", "space_group": "P312", "cell": {"a": 5.638, "c": 6.497}, "sites": [["Cs", "1a", 0, 0, 0], ["Li", "1d", "1/3", "2/3", 0.5], ["Pb", "1f", "2/3", "1/3", 0.5], ["F", "6l", 0.0008, 0.3882, 0.6818]]}}, "notes_on_the_results": {"notes": ["Through its 6 F, Li shares edges with 3 Pb. Through its 6 F, Pb shares edges with 3 Li. That count leaves out Cs.", "The relaxed crystal is itself among the listed phases, one from Alexandria.", "No moments survive from a start with parallel spins.", "The band gap is indirect, from a point near k = (0.34, 0.31, 0.32) to Γ. The least direct gap lies at Γ. Here k is in the reciprocal axes of the conventional cell."]}, "run_times": {"relaxation_and_ground_state": ["The learned potential PET-MAD, first guess at the structure, which DFT may not use (9 atoms): 13 s on 4 vCPUs (AMD EPYC).", "r²SCAN single point, 3 runs (9 atoms): from 5 s (48 k-points) to 18 s (294 k-points) on 4 vCPUs, summing to 38 s.", "r²SCAN relaxation (9 atoms, 4×4×4 k-mesh, 5 steps): 12 s on 4 vCPUs (Intel Xeon).", "r²SCAN single point with band energies, 3 runs (9 atoms, 81 k-points): from 8 s (bands at 27 k-points) to 22 s (bands at 67 k-points) on 4 vCPUs, summing to 38 s.", "r²SCAN+SOC single point with band energies (9 atoms, 48 k-points, bands at 11 k-points): 16 s on 4 vCPUs (Intel Xeon).", "Together these used 7.8 vCPU-minutes."]}}